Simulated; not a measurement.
{"formula": "W2NiIr", "space_group": "Pmm2", "property": "Mössbauer parameters", "of": {"nucleus": "193Ir"}, "method": {"name": "r²SCAN", "program": "dft", "known_error": "These runs use's own PAW data, which differ from the ground state's."}, "notes": ["Spin–orbit coupling is left out, which can move the gradients at and beside W and Ir. In our tests it moved some heavy elements' by next to nothing, and Bi's in Bi₂Se₃ by over half."], "values": {"sites": {"Ir": {"isomer_shift_mm_per_s": 1.29, "quadrupole_splitting_mm_per_s": -0.94, "Vzz_1e21_V_per_m2": -6.09, "asymmetry": 0.15, "Vzz_axis": "along b"}}}, "structure": {"cell": {"a": 2.726, "b": 4.348, "c": 4.755}, "sites": [["W", "1a", 0, 0, 0], ["W", "1b", 0, 0.5, 0.3462], ["Ni", "1c", 0.5, 0, 0.4918], ["Ir", "1d", 0.5, 0.5, 0.8279]], "relaxed_in": "r²SCAN", "starting_structure": "a calculated one from the Alexandria database"}, "ground_state": {"method": "r²SCAN", "program": "dft", "energy_above_hull_meV_per_atom": 80, "magnetic_order": "none"}, "notes_on_the_results": {"notes": ["The parameters are for atoms at rest. Velocities are for the γ ray of 73 keV. The splitting has the sign of eQVzz, for the ground level's tabulated quadrupole moment Q of +751 mb (Stone, IAEA, INDC(NDS)-0833, 2021).", "By Löwdin's projections in the DFT code, Ir's d orbitals hold 7.86 electrons, and dxy + dx²−y² − (dxz + dyz)/2 − dz² is −0.01, with z along the axis of Vzz. These counts move charge from anions to cations, so they compare only between sites with like neighbours, and to about 0.03 electron. A positive imbalance makes Vzz more positive, but uneven p orbitals, which aren't counted, often outweigh it.", "The isomer shift is against Ir metal, from the density at the nucleus by a straight line that is fitted to the measured shifts of 7 sites. So few sites make the known error itself unsure, and five of them are complex ions, which we calculated in salts of our own choice."]}, "run_times": {"this_property": ["r²SCAN single point with electric field gradients (4 atoms, 17,748 k-points): 46 s on 16 vCPUs (Intel Xeon).", "r²SCAN single point with electric field gradients on a coarser k-mesh as a check (4 atoms, 6,552 k-points): 84 s on 4 vCPUs (Intel Xeon).", "r²SCAN single point (4 atoms, 3,740 k-points): 54 s on 4 vCPUs (AMD EPYC).", "Together these used 21 vCPU-minutes."]}}